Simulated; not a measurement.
{"formula": "CsGaH4", "space_group": "Pnma", "property": "infrared spectrum", "method": {"name": "r²SCAN, from the harmonic vibrations at Γ and the Born charges", "program": "dft", "known_error": "In our tests of r²SCAN on 200 measured infrared and Raman lines of 41 crystals, half of the frequencies were within 1.6% and nine in ten within 7%, soft ones worst, but no intensity was compared with a measurement."}, "notes": ["By symmetry, the optical modes are 11Ag + 7B1g + 11B2g + 7B3g, seen in Raman spectra alone; 10B1u + 6B2u + 10B3u, seen in infrared spectra alone; and 7Au, seen in neither.", "Only a few kinds of bond are examined in naming a mode's motion, so it may also stretch others.", "The lines are at their harmonic, transverse frequencies. Stability away from Γ wasn't calculated. Intensities are areas, averaged over directions and for a mole of the formula as it's written. A relative one has the largest as 100, and is null where symmetry forbids the line. Brackets give the direction of the field that is absorbed. Only the main shares of the kinetic energy are given.", "The remaining notes are on the crystal's structure and ground state.", "The gap in r²SCAN is typically 20 to 30% too narrow, by our tests."], "caution": "Some of these results are doubtful; see the notes after them.", "structure": {"cell": {"a": 9.974, "b": 5.839, "c": 7.95}, "sites": [["Cs", "4c", 0.1966, 0.25, 0.1517], ["Ga", "4c", 0.0405, 0.25, 0.704], ["H", "4c", 0.1323, 0.25, 0.5416], ["H", "4c", 0.3853, 0.25, 0.8385], ["H", "8d", 0.0735, 0.0298, 0.815]], "relaxed_in": "r²SCAN", "starting_structure": "a calculated one from the Open Quantum Materials Database"}, "values": {"infrared_active_lines": 26, "strongest_line_cm-1": 1760, "its_intensity_km_per_mol": 839, "total_intensity_km_per_mol": 4695, "highest_polar_longitudinal_frequency_cm-1": 1857, "lines": [{"frequency_cm-1": 16, "symmetry": "Ag", "relative_intensity": null, "raman_active": true, "kinetic_energy": "Cs 54%, Ga 40%"}, {"frequency_cm-1": 35, "symmetry": "B1g", "relative_intensity": null, "raman_active": true, "kinetic_energy": "Cs 75%, Ga 24%"}, {"frequency_cm-1": 38, "symmetry": "Ag", "relative_intensity": null, "raman_active": true, "kinetic_energy": "Cs 82%, Ga 16%"}, {"frequency_cm-1": 42, "symmetry": "B2g", "relative_intensity": null, "raman_active": true, "kinetic_energy": "Cs 64%, Ga 34%"}, {"frequency_cm-1": 44, "symmetry": "B3g", "relative_intensity": null, "raman_active": true, "kinetic_energy": "Cs 100%"}, {"frequency_cm-1": 46, "symmetry": "Au", "relative_intensity": null, "raman_active": false, "kinetic_energy": "Cs 98%"}, {"frequency_cm-1": 49, "symmetry": "B3u (∥ a)", "relative_intensity": 0, "raman_active": false, "kinetic_energy": "Cs 69%, Ga 30%"}, {"frequency_cm-1": 57, "symmetry": "B1u (∥ c)", "relative_intensity": 0, "raman_active": false, "kinetic_energy": "Cs 97%"}, {"frequency_cm-1": 60, "symmetry": "Au", "relative_intensity": null, "raman_active": false, "kinetic_energy": "Ga 92%", "motion": "shifts GaH₄ groups"}, {"frequency_cm-1": 66, "symmetry": "B2g", "relative_intensity": null, "raman_active": true, "kinetic_energy": "Cs 70%, Ga 27%"}, {"frequency_cm-1": 67, "symmetry": "Ag", "relative_intensity": null, "raman_active": true, "kinetic_energy": "Ga 53%, Cs 42%", "motion": "shifts GaH₄ groups"}, {"frequency_cm-1": 70, "symmetry": "B2u (∥ b)", "relative_intensity": 4, "raman_active": false, "kinetic_energy": "Ga 60%, Cs 35%", "motion": "shifts GaH₄ groups"}, {"frequency_cm-1": 72, "symmetry": "B3u (∥ a)", "relative_intensity": 1, "raman_active": false, "kinetic_energy": "Ga 69%, Cs 26%", "motion": "shifts GaH₄ groups"}, {"frequency_cm-1": 75, "symmetry": "B3g", "relative_intensity": null, "raman_active": true, "kinetic_energy": "Ga 95%", "motion": "shifts GaH₄ groups"}, {"frequency_cm-1": 75, "symmetry": "B2g", "relative_intensity": null, "raman_active": true, "kinetic_energy": "Ga 78%, Cs 18%", "motion": "shifts GaH₄ groups"}, {"frequency_cm-1": 77, "symmetry": "B3u (∥ a)", "relative_intensity": 2, "raman_active": false, "kinetic_energy": "Ga 56%, Cs 40%", "motion": "shifts GaH₄ groups"}, {"frequency_cm-1": 78, "symmetry": "B1u (∥ c)", "relative_intensity": 0, "raman_active": false, "kinetic_energy": "Ga 85%", "motion": "shifts GaH₄ groups"}, {"frequency_cm-1": 79, "symmetry": "Ag", "relative_intensity": null, "raman_active": true, "kinetic_energy": "Ga 75%, Cs 20%", "motion": "shifts GaH₄ groups"}, {"frequency_cm-1": 80, "symmetry": "B1g", "relative_intensity": null, "raman_active": true, "kinetic_energy": "Ga 71%, Cs 25%", "motion": "shifts GaH₄ groups"}, {"frequency_cm-1": 80, "symmetry": "B1u (∥ c)", "relative_intensity": 2, "raman_active": false, "kinetic_energy": "Ga 69%, Cs 27%", "motion": "shifts GaH₄ groups"}, {"frequency_cm-1": 80, "symmetry": "B2g", "relative_intensity": null, "raman_active": true, "kinetic_energy": "Ga 50%, Cs 47%"}, {"frequency_cm-1": 238, "symmetry": "Ag", "relative_intensity": null, "raman_active": true, "kinetic_energy": "H 93%", "motion": "turns GaH₄ groups"}, {"frequency_cm-1": 255, "symmetry": "B3u (∥ a)", "relative_intensity": 0, "raman_active": false, "kinetic_energy": "H 96%", "motion": "turns GaH₄ groups"}, {"frequency_cm-1": 269, "symmetry": "B2u (∥ b)", "relative_intensity": 0, "raman_active": false, "kinetic_energy": "H 98%", "motion": "turns GaH₄ groups"}, {"frequency_cm-1": 270, "symmetry": "Au", "relative_intensity": null, "raman_active": false, "kinetic_energy": "H 99%", "motion": "turns GaH₄ groups"}, {"frequency_cm-1": 276, "symmetry": "B2g", "relative_intensity": null, "raman_active": true, "kinetic_energy": "H 98%", "motion": "turns GaH₄ groups"}, {"frequency_cm-1": 276, "symmetry": "B3g", "relative_intensity": null, "raman_active": true, "kinetic_energy": "H 100%", "motion": "turns GaH₄ groups"}, {"frequency_cm-1": 290, "symmetry": "B1u (∥ c)", "relative_intensity": 0, "raman_active": false, "kinetic_energy": "H 99%", "motion": "turns GaH₄ groups"}, {"frequency_cm-1": 290, "symmetry": "B1g", "relative_intensity": null, "raman_active": true, "kinetic_energy": "H 100%", "motion": "turns GaH₄ groups"}, {"frequency_cm-1": 304, "symmetry": "B3g", "relative_intensity": null, "raman_active": true, "kinetic_energy": "H 100%", "motion": "turns GaH₄ groups"}, {"frequency_cm-1": 313, "symmetry": "B1g", "relative_intensity": null, "raman_active": true, "kinetic_energy": "H 100%", "motion": "turns GaH₄ groups"}, {"frequency_cm-1": 319, "symmetry": "Au", "relative_intensity": null, "raman_active": false, "kinetic_energy": "H 100%", "motion": "turns GaH₄ groups"}, {"frequency_cm-1": 337, "symmetry": "B2u (∥ b)", "relative_intensity": 0, "raman_active": false, "kinetic_energy": "H 100%", "motion": "turns GaH₄ groups"}, {"frequency_cm-1": 709, "symmetry": "B2u (∥ b)", "relative_intensity": 84, "raman_active": false, "kinetic_energy": "H 96%", "motion": "bends GaH₄ groups"}, {"frequency_cm-1": 713, "symmetry": "Au", "relative_intensity": null, "raman_active": false, "kinetic_energy": "H 96%", "motion": "bends GaH₄ groups"}, {"frequency_cm-1": 720, "symmetry": "B3u (∥ a)", "relative_intensity": 36, "raman_active": false, "kinetic_energy": "H 97%", "motion": "bends GaH₄ groups"}, {"frequency_cm-1": 725, "symmetry": "B1u (∥ c)", "relative_intensity": 69, "raman_active": false, "kinetic_energy": "H 97%", "motion": "bends GaH₄ groups"}, {"frequency_cm-1": 732, "symmetry": "B3g", "relative_intensity": null, "raman_active": true, "kinetic_energy": "H 97%", "motion": "bends GaH₄ groups"}, {"frequency_cm-1": 732, "symmetry": "B1g", "relative_intensity": null, "raman_active": true, "kinetic_energy": "H 96%", "motion": "bends GaH₄ groups"}, {"frequency_cm-1": 736, "symmetry": "Ag", "relative_intensity": null, "raman_active": true, "kinetic_energy": "H 97%", "motion": "bends GaH₄ groups"}, {"frequency_cm-1": 753, "symmetry": "B2g", "relative_intensity": null, "raman_active": true, "kinetic_energy": "H 97%", "motion": "bends GaH₄ groups"}, {"frequency_cm-1": 755, "symmetry": "B3u (∥ a)", "relative_intensity": 52, "raman_active": false, "kinetic_energy": "H 97%", "motion": "bends GaH₄ groups"}, {"frequency_cm-1": 767, "symmetry": "Ag", "relative_intensity": null, "raman_active": true, "kinetic_energy": "H 97%", "motion": "bends GaH₄ groups"}, {"frequency_cm-1": 793, "symmetry": "B2g", "relative_intensity": null, "raman_active": true, "kinetic_energy": "H 97%", "motion": "bends GaH₄ groups"}, {"frequency_cm-1": 801, "symmetry": "B1u (∥ c)", "relative_intensity": 8, "raman_active": false, "kinetic_energy": "H 99%", "motion": "bends GaH₄ groups"}, {"frequency_cm-1": 815, "symmetry": "Ag", "relative_intensity": null, "raman_active": true, "kinetic_energy": "H 100%", "motion": "bends GaH₄ groups"}, {"frequency_cm-1": 819, "symmetry": "B2g", "relative_intensity": null, "raman_active": true, "kinetic_energy": "H 100%", "motion": "bends GaH₄ groups"}, {"frequency_cm-1": 820, "symmetry": "B3u (∥ a)", "relative_intensity": 1, "raman_active": false, "kinetic_energy": "H 100%", "motion": "bends GaH₄ groups"}, {"frequency_cm-1": 826, "symmetry": "B3g", "relative_intensity": null, "raman_active": true, "kinetic_energy": "H 100%", "motion": "bends GaH₄ groups"}, {"frequency_cm-1": 827, "symmetry": "B1g", "relative_intensity": null, "raman_active": true, "kinetic_energy": "H 100%", "motion": "bends GaH₄ groups"}, {"frequency_cm-1": 828, "symmetry": "Au", "relative_intensity": null, "raman_active": false, "kinetic_energy": "H 100%", "motion": "bends GaH₄ groups"}, {"frequency_cm-1": 829, "symmetry": "B2u (∥ b)", "relative_intensity": 0, "raman_active": false, "kinetic_energy": "H 100%", "motion": "bends GaH₄ groups"}, {"frequency_cm-1": 829, "symmetry": "B1u (∥ c)", "relative_intensity": 0, "raman_active": false, "kinetic_energy": "H 99%", "motion": "bends GaH₄ groups"}, {"frequency_cm-1": 1760, "symmetry": "Au", "relative_intensity": null, "raman_active": false, "kinetic_energy": "H 99%", "motion": "stretches Ga–H antisymmetrically"}, {"frequency_cm-1": 1760, "symmetry": "B2u (∥ b)", "relative_intensity": 100, "raman_active": false, "kinetic_energy": "H 99%", "motion": "stretches Ga–H antisymmetrically"}, {"frequency_cm-1": 1768, "symmetry": "B1g", "relative_intensity": null, "raman_active": true, "kinetic_energy": "H 99%", "motion": "stretches Ga–H antisymmetrically"}, {"frequency_cm-1": 1770, "symmetry": "B3g", "relative_intensity": null, "raman_active": true, "kinetic_energy": "H 99%", "motion": "stretches Ga–H antisymmetrically"}, {"frequency_cm-1": 1780, "symmetry": "B1u (∥ c)", "relative_intensity": 86, "raman_active": false, "kinetic_energy": "H 99%", "motion": "stretches Ga–H antisymmetrically"}, {"frequency_cm-1": 1780, "symmetry": "B3u (∥ a)", "relative_intensity": 26, "raman_active": false, "kinetic_energy": "H 99%", "motion": "stretches Ga–H antisymmetrically"}, {"frequency_cm-1": 1790, "symmetry": "Ag", "relative_intensity": null, "raman_active": true, "kinetic_energy": "H 99%", "motion": "stretches Ga–H antisymmetrically"}, {"frequency_cm-1": 1797, "symmetry": "B2g", "relative_intensity": null, "raman_active": true, "kinetic_energy": "H 99%", "motion": "stretches Ga–H antisymmetrically"}, {"frequency_cm-1": 1807, "symmetry": "Ag", "relative_intensity": null, "raman_active": true, "kinetic_energy": "H 99%", "motion": "stretches Ga–H antisymmetrically"}, {"frequency_cm-1": 1816, "symmetry": "B3u (∥ a)", "relative_intensity": 73, "raman_active": false, "kinetic_energy": "H 99%", "motion": "stretches Ga–H antisymmetrically"}, {"frequency_cm-1": 1821, "symmetry": "B2g", "relative_intensity": null, "raman_active": true, "kinetic_energy": "H 99%", "motion": "stretches Ga–H antisymmetrically"}, {"frequency_cm-1": 1843, "symmetry": "Ag", "relative_intensity": null, "raman_active": true, "kinetic_energy": "H 100%", "motion": "stretches Ga–H symmetrically"}, {"frequency_cm-1": 1846, "symmetry": "B3u (∥ a)", "relative_intensity": 2, "raman_active": false, "kinetic_energy": "H 100%", "motion": "stretches Ga–H"}, {"frequency_cm-1": 1848, "symmetry": "B1u (∥ c)", "relative_intensity": 10, "raman_active": false, "kinetic_energy": "H 100%", "motion": "stretches Ga–H symmetrically"}, {"frequency_cm-1": 1849, "symmetry": "B1u (∥ c)", "relative_intensity": 3, "raman_active": false, "kinetic_energy": "H 99%", "motion": "stretches Ga–H antisymmetrically"}, {"frequency_cm-1": 1850, "symmetry": "B2g", "relative_intensity": null, "raman_active": true, "kinetic_energy": "H 100%", "motion": "stretches Ga–H symmetrically"}]}, "ground_state": {"method": "r²SCAN", "program": "dft", "energy_above_hull_meV_per_atom": 0, "magnetic_order": "none"}, "notes_on_the_results": {"notes": ["The second strongest line, at 1780 cm⁻¹, is 86% as strong as the strongest, so a small error could make them change places.", "The Born charges, as means over directions and each element's atoms, are 1.21 for Cs, 1.18 for Ga and −0.60 for H.", "The lowest vibration at Γ, at 16 cm⁻¹, is too near zero to tell whether the crystal would distort."]}, "run_times": {"this_property": ["r²SCAN DFPT Γ-point phonons, permittivity and Born charges with their ground state (24 atoms, 24 k-points, further k-points of its own for the field's response): 30 s on 16 vCPUs (AMD EPYC)."]}}